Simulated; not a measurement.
{"formula": "Ta3VRu2", "space_group": "Cmmm", "property": "electric field gradients and quadrupole couplings", "method": {"name": "r²SCAN", "program": "dft", "known_error": "In our tests on 74 crystals, 83 quadrupole couplings of various elements lay typically 10% from the measured ones, and within 25% four times in five, though small ones can be far off."}, "notes": ["The gradients are for atoms at rest. Vzz is the tensor's principal value of largest size. A coupling is the size of eQVzz/h, for the isotope's tabulated quadrupole moment Q (Stone, IAEA, INDC(NDS)-0833, 2021). A site's number counts its element's sites in the structure's order.", "Spin–orbit coupling is left out, which can move the gradients at and beside Ta. In our tests it moved some heavy elements' by next to nothing, and Bi's in Bi₂Se₃ by over half."], "caution": "Some of these results are doubtful; see the notes after them.", "values": {"sites": {"Ta1": {"Vzz_1e21_V_per_m2": 2.14, "asymmetry": 0.85, "isotope": "181Ta", "quadrupole_coupling_size_MHz": 164, "highest_NQR_line_MHz": 32.4}, "Ta2": {"Vzz_1e21_V_per_m2": 1.55, "asymmetry": 0.16, "isotope": "181Ta", "quadrupole_coupling_size_MHz": 119, "highest_NQR_line_MHz": 25.5}, "V": {"Vzz_1e21_V_per_m2": 1.43, "asymmetry": 0.0, "Vzz_axis": "along c", "isotope": "51V", "quadrupole_coupling_size_MHz": 1.79, "highest_NQR_line_MHz": 0.385}, "Ru1": {"Vzz_1e21_V_per_m2": 8.99, "asymmetry": 0.0, "isotope": "101Ru", "quadrupole_coupling_size_MHz": 100, "highest_NQR_line_MHz": 30.0}, "Ru2": {"Vzz_1e21_V_per_m2": 2.5, "asymmetry": 0.27, "isotope": "101Ru", "quadrupole_coupling_size_MHz": 27.9, "highest_NQR_line_MHz": 8.23}, "Ru3": {"Vzz_1e21_V_per_m2": -7.16, "asymmetry": 0.0, "isotope": "101Ru", "quadrupole_coupling_size_MHz": 79.6, "highest_NQR_line_MHz": 23.9}}}, "structure": {"cell": {"a": 4.446, "b": 13.324, "c": 6.305}, "sites": [["Ta", "4k", 0, 0, 0.2451], ["Ta", "8n", 0, 0.3315, 0.2446], ["V", "4i", 0, 0.1658, 0], ["Ru", "2b", 0.5, 0, 0], ["Ru", "2c", 0.5, 0, 0.5], ["Ru", "4j", 0, 0.1656, 0.5]], "relaxed_in": "r²SCAN", "starting_structure": "a calculated one from the Alexandria database"}, "ground_state": {"method": "r²SCAN", "program": "dft", "energy_above_hull_meV_per_atom": 0, "magnetic_order": "none"}, "notes_on_the_results": {"notes": ["By Löwdin's projections, V's d orbitals hold 4.08 electrons, and dxy + dx²−y² − (dxz + dyz)/2 − dz² is −0.03, with z along the axis of Vzz. These counts move charge from anions to cations, so they compare only between sites with like neighbours, and to about 0.03 electron. A positive imbalance makes Vzz more positive, but uneven p orbitals, which aren't counted, often outweigh it.", "At Ta1, Ta2, Ru1, Ru2 and Ru3, a coarser mesh of k-points may change the gradient by up to a quarter, or by 0.04 × 10²¹ V/m² where it is small.", "Where the asymmetry is near 1, Vzz's sign and axis say little."]}, "run_times": {"this_property": ["r²SCAN single point with electric field gradients (12 atoms, 1,050 k-points): 11 s on 16 vCPUs (AMD EPYC).", "r²SCAN single point with electric field gradients (12 atoms, 480 k-points): 36 s on 4 vCPUs (AMD EPYC).", "r²SCAN single point (12 atoms, 480 k-points): 56 s on 4 vCPUs (AMD EPYC).", "Together these used 9.1 vCPU-minutes."]}}